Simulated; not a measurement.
{"formula": "RbCeMgCl6", "space_group": "P-31c", "property": "effective masses", "method": {"name": "r²SCAN+U without spin–orbit coupling or phonons, as the bare bands' conductivity masses, averaged over each edge's carriers at 300 K", "program": "The DFT code and BoltzTraP2 26.3.1"}, "notes": ["A carrier's mass is the harmonic mean over directions.", "The distance to the next band is the least at one k-point, among the states within 0.1 eV of the edge.", "A density-of-states mass is that of one band with both spins which would hold as many carriers.", "Spin–orbit coupling splits a degenerate valence top, and can make the holes' density-of-states mass lighter.", "The moments are held in their order, which a real crystal may have lost at 300 K. Another order, even of nearly the same energy, can halve or double a heavy mass.", "Values are capped at 50 mₑ. A heavier mass is only rough, and the interpolation's noise can make it far too light.", "These masses can depend strongly on the U, and with the same U two codes differed by a quarter in one of our tests. Real carriers in such a crystal may hop as small polarons, which are left out.", "The remaining notes are on the crystal's structure and ground state.", "In our tests on UO₂, CeO₂ and CeF₃, the gap in r²SCAN+U was about 1 to 3 eV too narrow (against the measured gaps in Chen and Kaltsoyannis, J. Phys. Chem. C 126, 11426, 2022; Lukens et al., Chemical Science, 2023; and Itoh et al., Journal of Luminescence, 2009).", "r²SCAN+U can choose the wrong magnetic order, or give one to a crystal that really has none."], "caution": "Some of these results are doubtful; see the notes after them.", "values": {"electron_mass_mₑ": "over 50", "electron_masses_by_direction_mₑ": {"in the ab plane": "over 50", "along c": "over 50"}, "electron_density_of_states_mass_mₑ": 34, "effective_density_of_conduction_states_at_300_K_per_cm3": 4.9e+21, "conduction_bottom_at": "M", "distance_to_the_next_conduction_band_of_its_spin_eV": 0.0, "distance_to_the_conduction_bottom_of_the_other_spin_eV": 0.83, "hole_mass_mₑ": "over 50", "hole_masses_by_direction_mₑ": {"in the ab plane": "over 50", "along c": "over 50"}, "hole_density_of_states_mass_mₑ": 25, "effective_density_of_valence_states_at_300_K_per_cm3": 3.2e+21, "valence_top_at": "M", "distance_to_the_next_valence_band_of_its_spin_eV": 0.0, "distance_to_the_valence_top_of_the_other_spin_eV": 2.18}, "structure": {"cell": {"a": 6.932, "c": 14.223}, "sites": [["Rb", "2b", 0, 0, 0], ["Ce", "2c", "1/3", "2/3", 0.25], ["Mg", "2d", "2/3", "1/3", 0.25], ["Cl", "12i", 0.0272, 0.3836, 0.6461]], "relaxed_in": "r²SCAN+U (U = 1 eV on Ce)", "starting_structure": "a calculated one from the Alexandria database"}, "ground_state": {"method": "r²SCAN+U", "program": "dft", "energy_above_hull_meV_per_atom": 36, "magnetic_order": "ferromagnetic", "kind_of_order_is_decided_in_this_method": false}, "notes_on_the_results": {"notes": ["Electrons, whose edge lies at M: 390 mₑ in the ab plane and 10000 along c, with a harmonic mean of 570. Their density-of-states mass, that of one band with both spins which would hold as many carriers as all their valleys do, is 33.5 mₑ. Two bands of one spin meet at the edge, to within 5 meV. The other spin's edge lies about 0.83 eV higher.", "Holes, whose edge lies at M: 4700 mₑ in the ab plane and over 100000 along c, with a harmonic mean of 6900. Their density-of-states mass, that of one band with both spins which would hold as many carriers as all their valleys do, is 25.1 mₑ. Two bands of one spin meet at the edge, to within 5 meV. The other spin's edge lies about 2.18 eV lower.", "The gap of these bands, 2.16 eV, is well under HSE06's, 4.85, so their edges may be other states than the real ones, or have other shapes.", "The conduction band may be cerium's 4f, which r²SCAN misplaces.", "The remaining notes are on the crystal's structure and ground state.", "The magnetic order is undecided, since the lowest states are too close to rank with confidence."], "on_the_method": {"known_error": "We have no test on magnets or on bands as narrow as its electrons' and holes', whose masses depend strongly on the functional and the U, and whose real carriers often hop as small polarons."}}, "run_times": {"this_property": ["r²SCAN+U single point with band energies, 5 runs (18 atoms, 75 k-points, spin-polarised): from 41 s (bands at 1 k-point) to 4.6 min (bands at 320 k-points) on 16 vCPUs (Intel Xeon), summing to 11 min.", "BoltzTraP2, band interpolation and Boltzmann transport (18 atoms, 8 bands, 17 irreducible k-points): 3 s on 4 vCPUs (AMD EPYC).", "Together these used 3.0 vCPU-hours."]}}